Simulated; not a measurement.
{"formula": "MgCdTe2", "space_group": "Pmc2_1", "property": "point defect", "of": {"defect": "In on Cd's site"}, "method": {"name": "HSE06 supercell at one k-point, with the atoms held where r²SCAN+rVV10 left them after a search in PBEsol, and corrected for its size", "program": "VASP 6.6.1, with our DFT code for the band gap and the permittivities, and pydefect 0.10.1 for the correction", "known_error": "Twenty donors' levels were 0.13 eV from measured ones on average, but the eight deeper than 0.1 eV were 0.3 off and the worst 1.2."}, "notes": ["Charges from +1 to −1 were calculated, in a supercell of 48 atoms whose images lie 10.9 Å apart. There, at one mean-value k-point, away from Γ, VASP relaxed ten defect structures with PBEsol, and then, with r²SCAN+rVV10, the best at each charge that the defect held. A relaxation stops, often at its first step in the second functional, once it is predicted to gain under 4 meV more in the first or 8 meV in the second, and that gain is counted. One that runs out of steps may have up to 50 meV left. The size correction (after Kumagai and Oba) uses a static permittivity of 8.3 to 8.8 by axis.", "The remaining notes are on the crystal's structure and ground state.", "The gap in r²SCAN+rVV10 is typically 20 to 30% too narrow, by our tests.", "With spin–orbit coupling a gap in r²SCAN+rVV10 is usually too narrow, so it needn't be nearer the real one than the gap without."], "caution": "Some of these results are doubtful; see the notes after them.", "values": {"host_band_gap_eV": 2.42, "stable_charges": null, "transition_levels": [{"charges": "+1/-1", "above_valence_band_eV": null, "below_conduction_band_eV": null}]}, "structure": {"cell": {"a": 4.588, "b": 7.908, "c": 7.498}, "sites": [["Mg", "2a", 0, 0.1665, 0], ["Cd", "2b", 0.5, 0.3332, 0.4986], ["Te", "2a", 0, 0.1639, 0.6283], ["Te", "2b", 0.5, 0.3293, 0.1211]], "relaxed_in": "r²SCAN+rVV10", "starting_structure": "a calculated one from the Alexandria database"}, "ground_state": {"method": "r²SCAN+rVV10", "program": "our DFT code", "energy_above_hull_meV_per_atom": 4, "magnetic_order": "none"}, "notes_on_the_results": {"notes": ["VASP then ran HSE06 on four of the defect's structures and on the perfect cell, with the atoms held. Those are the states that were stable in r²SCAN or might become so, and the hybrid hasn't tested any other charge. The valence-band top is the perfect cell's highest level, moved by r²SCAN's step from its k-point to the true top, and the gap of 2.4 eV is HSE06's by our DFT code. These values leave out spin–orbit coupling, which narrows the ground state's gap by 0.25 eV.", "As the Fermi level rises through the gap, the defect's charge seems to go from +1 to −1. (+1/−1) isn't settled: at a charge of 0, the study in r²SCAN, with self-interaction taken out, traps its electron, and the hybrid binds it less than that study does, and by under 0.6 eV if at all, on a structure from that study. Whatever that state's energy, the charges +1 and −1 cross 1.99 eV above the valence-band top and 0.42 eV below the conduction-band bottom, so the donor level is at least that deep. The charge of −1 may not be stable at all, since the state at a charge of 0 may lie lower.", "Counting from the valence-band top, the study from r²SCAN+rVV10's energies, in the same gap, has (+1/0) at 1.69 eV; (0/−1) unsettled at 2.14 eV. That study's energy at a charge of 0 isn't plain r²SCAN's, whose self-interaction tends to spread a carrier. The trapped electron's energy is taken from its orbital, as calculated in the same structure without that carrier. Not all of that study's levels are settled.", "At a charge of +1, it has 4 Te at 2.80 Å, where Cd had 4 Te at 2.83 Å. At a charge of −1, it has 6 Te at 2.96 to 3.61 Å and 2 Mg at 3.19 Å, where Cd had 4 Te at 2.83 Å (of which 1 Te is now 4.73 Å away), and lies 2.2 Å off the site.", "With self-interaction taken out, the study in r²SCAN traps an electron 0.72 eV from the conduction-band bottom, at a charge of 0. Methods can differ by half an eV or more on such a carrier, even on one structure.", "These further numbers aren't settled. A state at a charge of 0 isn't counted, since a carrier is bound less than in r²SCAN with its self-interaction taken out. If it is counted, then by HSE06's own states, at +1, 0 and −1, the metastable (+1/0) lies 0.40 eV below the conduction-band bottom.", "At a charge of −1 it has moved so far that it is really an interstitial beside a vacancy. Only the nearest neighbours are listed, so longer bonds may be left out.", "HSE06 often makes so wide a gap too narrow, by a few tenths of an eV or, in the widest, by over 2 eV, so levels may lie further from one edge or both than is given, and one just inside the true gap may be missed.", "Another form of this crystal is 1 meV per atom lower, so this one may be unstable to a distortion that this supercell can't hold."]}, "run_times": {"this_property": ["Our DFT code, r²SCAN single point, 2 runs (8 atoms): 8 s (45 k-points) and 16 s (144 k-points) on 4 vCPUs (AMD EPYC).", "Our DFT code, r²SCAN single point with band energies, 3 runs (8 atoms): from 9 s (45 k-points, bands at 4 k-points) to 16 s (45 k-points, bands at 48 k-points) on 4 vCPUs (AMD EPYC), summing to 37 s.", "Our DFT code, HSE06 single point with band energies (8 atoms, 45 k-points, bands at 2 k-points): 67 s on 16 vCPUs (AMD EPYC).", "Our DFT code, r²SCAN DFPT Γ-point phonons, permittivity and Born charges with their ground state (8 atoms, 54 k-points, 128-point k-mesh for the density and further k-points of its own for the field's response): 78 s on 16 vCPUs (AMD EPYC).", "pydefect, finite-size charge corrections, 17 runs: 2 to 3 s each on 4 vCPUs (Intel Xeon), summing to 37 s.", "Its runs, timed or not, include those on the perfect crystal, and the semilocal search for the defect's structures."]}}